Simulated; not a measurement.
{"formula": "GdPd2Ge2", "space_group": "I4/mmm", "property": "plasma frequency and Fermi velocity", "method": {"name": "r²SCAN", "program": "The DFT code and BoltzTraP2 26.3.1", "known_error": "In our tests on 28 metals, its plasma frequencies missed the measured ones by 13% in the median and were mostly too high, most of all in the magnets Fe and FeSn, at 1.7 and 2.6 times the measured."}, "notes": ["BoltzTraP2 interpolated the bands from 7192 irreducible k-points. The sums over the Fermi surface are at 300 K, without spin–orbit coupling, averaged over magnetic domains. The plasma frequency is Drude's, unscreened. All electrons are taken to have one mean free path λ, which isn't calculated. Correlations that make electrons heavier are left out.", "These are the figures of the magnetic order that is given, and can change much with that order.", "The remaining notes are on the crystal's structure and ground state.", "r²SCAN can choose the wrong magnetic order in a metal."], "structure": {"cell": {"a": 4.258, "c": 10.14}, "sites": [["Gd", "2a", 0, 0, 0], ["Pd", "4d", 0, 0.5, 0.25], ["Ge", "4e", 0, 0, 0.3799]], "relaxed_in": "r²SCAN", "starting_structure": "a calculated one from the Materials Project"}, "values": {"plasma_frequency_eV": 4.82, "rms_fermi_velocity_1e5_m_per_s": 5.9, "resistivity_times_mean_free_path_1e-16_ohm_m2": 13.4, "lowest_plasma_frequency_eV": 4.06, "highest_plasma_frequency_eV": 6.07, "resistivity_times_mean_free_path_along_best_axis_1e-16_ohm_m2": 9.1, "resistivity_times_mean_free_path_along_worst_axis_1e-16_ohm_m2": 17.5}, "ground_state": {"method": "r²SCAN", "program": "dft", "energy_above_hull_meV_per_atom": 0, "magnetic_order": "antiferromagnetic"}, "notes_on_the_results": {"notes": ["The plasma frequency is 4.06 eV in the ab plane and 6.07 along c, with a root mean square of 4.82. On their own k-mesh, these sums have 0.47 states per eV and atom at the Fermi level.", "The resistivity times λ is 17.5 × 10⁻¹⁶ Ω m² in the ab plane and 9.10 along c, with a harmonic mean of 13.4."]}, "run_times": {"this_property": ["r²SCAN single point with band energies, 27 runs (10 atoms, 512 k-points, spin-polarised): from 28 s (bands at 128 k-points) to 59 s (bands at 514 k-points) on 16 vCPUs (AMD EPYC), summing to 21 min.", "BoltzTraP2, band interpolation and Boltzmann transport, 4 runs (10 atoms, 14 bands): from 8 s (128 irreducible k-points) to 30 s (2,378 irreducible k-points) on 4 vCPUs, summing to 59 s.", "BoltzTraP2, band interpolation and Boltzmann transport (10 atoms, 14 bands, 7,192 irreducible k-points): 2.2 min on 32 vCPUs (Intel Xeon).", "Together these used 6.8 vCPU-hours."]}}